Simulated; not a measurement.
{"step": "Mo(N(CH3)2)4* + H* → Mo(N(CH3)2)3* + HN(CH3)2*", "face": "Mo₃Si(110)", "about": "Part of a network of reactions for the thermal atomic layer deposition of Mo3Si on itself. The slab was cut from the crystal at rev-vdW-DF2's lattice (a = 4.891 Å), and is 6.7 Å thick, with its lowest 44% of atoms held and Si outermost. In rev-vdW-DF2 it had the lowest surface energy of 15 endings of 5 low-index faces that aren't polar, each in its smallest cell, at chemical potentials midway between those of the film's equilibria with its two neighbouring solids. In rev-vdW-DF2's tests of this slab with Cl, CO and an adatom, a finer k-mesh than the energies' moved an energy of adsorption by up to 0.008 eV (0.5%), a wider cell (where the site was the same) by 0.005 eV (0.3%), and more held layers by 0.05 eV (3.1%), where the percentages are of those energies' mean size.", "method": "Plane-wave PAW DFT in our DFT code. rev-vdW-DF2 made the structures and vibrations, from starts that learned potentials proposed, and r²SCAN+rVV10, optB88-vdW and RPBE are single points on those structures. optB88-vdW is close kin to rev-vdW-DF2, so their agreement shows little, and RPBE has no dispersion, so it binds large fragments too weakly. A star marks what is adsorbed. Each fragment is alone in its cell on a clean face, where a film that grows is crowded and rough. Energies are electronic, with no zero-point energy unless they say so. The slab is Mo72Si36, with its lowest 48 atoms held, in a cell of 2.03 nm² by 27.5 Å, with a dipole correction. Its k-mesh is 2×2 shifted for structures and 2×2 shifted for energies, which are extrapolated from a Gaussian smearing of 0.2 eV. Each energy had a search for lower electronic states. rev-vdW-DF2's also tested for a magnet, and the other methods have spin only where it found one. Wavenumbers are with the slab held still, so by the reduced mass the stretch of a bond to one of its atoms is too low, by up to about half where that atom is much the lighter. Reactants and products are each at their lowest found, and apart, from runs that aren't among those timed here. For a metal complex that any cycle doses, a whole silane, H2, O2, O3 and N2O, that is only among the forms in which it lands from the gas. Atoms count as bonded within 1.22 times the sum of their covalent radii plus 0.1 Å, and hollows of different stacking aren't told apart.", "search": "The learned potential PET-MAD began 36 scans and 80 guesses with the bonds half made, and refined the lowest. Another learned potential climbed from 32 copies of the lowest tops. DFT tried 2 of the lowest paths, and a lower one may exist. Moves between sites and conformers are taken to be faster than the step. One calculator jumped between all these structures, which is the likely cause of any warning on its trajectory's energy.", "known_errors": ["Against 15 barriers of small molecules on Ru, Rh, Ir and NiAl, derived from measurements (three are those of functionals that match molecular beams, one of them RPBE), the mean absolute error was 0.41 eV (46% of the mean size) in rev-vdW-DF2, 0.50 (55%) in r²SCAN+rVV10, 0.35 (39%) in optB88-vdW and 0.16 (18%) in RPBE. On average rev-vdW-DF2 put the 7 from the gas 0.56 eV (77%) too low, the 5 splittings on the surface 0.29 eV (31%) too low and the 3 recombinations 0.28 eV (22%) too high. In rev-vdW-DF2, 29 differences between them of over 0.2 eV (0.87 on average) were 58% off, and 86% had the right sign. So rev-vdW-DF2 missed our pass mark (0.2 eV and 25%, with differences under 50% off and 85% right in sign). RPBE met it. Trends between faces are barely tested. No measured case had a halogen, a precursor or a large ligand, or was on Mo or a silicide.", "In all 26 whole reactions that were checked against tabulated enthalpies (of metal halides, carbonyls and RuO₄), all four methods put the way from the gaseous precursor to the film too far uphill, by a mean 1.6 to 1.9 eV a molecule (47% to 57% of the mean size). Their spread doesn't show this error, and how it's shared among the steps is unknown.", "A random 162 steps were searched again on PET-MAD alone, about three times as hard and from another seed. In rev-vdW-DF2 its top was over 0.1 eV lower (about 14% of a typical barrier) in 24, and that much higher in 11. Only 10 of the lower ones were converged saddles that lead to the products, and those were at most 0.5 eV lower.", "As a test of the program alone, VASP made r²SCAN+rVV10 single points on the same structures for 1099 steps of smaller fragments without spin. Its barriers differed from our DFT code's by a mean 0.004 eV (0.6% of their mean size), and by at most 0.03."], "outcome": "On the lowest proposed path DFT couldn't converge this step's saddle, so the barrier is only an estimate, which may be too high or too low. The top is no stationary point: DFT relaxed it with its reacting coordinates held where PET-MAD's path was highest, and with springs on any other bond within the adsorbate that was about to part. Its distances from the slab were held too, as a first relaxation slid away from that point or was otherwise unsound. ", "reaction_energy_eV": {"rev-vdW-DF2": -3.42, "r²SCAN+rVV10": -3.42, "optB88-vdW": -3.35, "RPBE": -1.97, "range": "1.45 eV, 48% of their mean size (0.07 eV without RPBE)", "signs": "agree"}, "in_rev-vdW-DF2": {"apart": {"Mo(N(CH3)2)4*": "no bond to the slab", "H*": "H to 3 Mo", "Mo(N(CH3)2)3*": "Mo to 3 Mo and 1 Si; N to 1 Mo (×2)", "HN(CH3)2*": "N to 1 Mo"}, "at_the_top": {"bonds_to_the_slab_Å": {"H38–Mo(s)": [2.01]}, "own_bonds_Å": {"Mo1–N6": 2.04, "C2–N6": 1.48, "N6–C7": 1.48, "Mo1–N15": 1.96, "C11–N15": 1.45, "N15–C16": 1.46, "Mo1–N24": 1.94, "C20–N24": 1.45, "N24–C25": 1.44, "Mo1–N33": 1.93, "C29–N33": 1.45, "N33–C34": 1.47}, "bader_charge_e": 0.38, "bader_charges_e": {"Mo1": 1.86, "C2": 0.28, "N6": -1.0, "C7": 0.27, "C11": 0.33, "N15": -1.06, "C16": 0.34, "C20": 0.31, "N24": -1.1, "C25": 0.35, "C29": 0.34, "N33": -1.06, "C34": 0.29}, "work_function_eV": {"clean": 4.7, "with_it": 3.19}, "d_band_centre_of_the_bonded_atoms_when_clean_eV": -0.28, "moment_of_the_cell_μB": 1.17, "largest_move_of_a_slab_atom_Å": 0.08, "wavenumbers_cm-1": "984i 24i 26 37 49 51 61 63 68 87 96 103 104 113 129 142 149 158 162 176 184 203 205 210 217 222 233 252 264 267 292 295 313 320 326 413 534 548 554 562 608 867 884 910 922 929 1005 1024 1028 1029 1038 1044 1050 1053 1073 1088 1096 1103 1105 1127 1141 1158 1193 1225 1226 1237 1349 1369 1374 1379 1384 1386 1394 1396 1400 1405 1410 1413 1415 1418 1424 1426 1430 1433 1435 1439 1441 1442 1451 1456 2659 2848 2853 2866 2880 2883 2890 2896 2902 2904 2910 2914 2923 2925 2935 2947 2954 2966 2997 3007 3014 3023 3033 3045"}}, "notes": ["Mo(N(CH3)2)4* is taken as it lands from the gas, with no full bond from its Mo to the slab. A form with one may be much lower, and may be the one in which it lands on another face.", "Whatever has over nine atoms other than H is in a wider cell than the rest. Each energy is taken against its own cell's clean slab."], "doubts": ["Some of these results are doubtful; see the notes after them."], "notes_on_the_results": {"doubts": ["The top had the program's warning on its electronic state: unconfirmed state."]}, "run_times": ["a search for a fragment's poses with the learned potential PET-MAD (145 atoms): 2,287 s on 16 vCPUs (AMD EPYC).", "a search for a step's saddles with the learned potential PET-MAD (146 atoms): 6,881 s on 16 vCPUs (AMD EPYC).", "rev-vdW-DF2 search for a saddle and its ends in our DFT code, with the learned potential PET-MAD choosing the steps (146 atoms): 27,555 s on 16 vCPUs (Intel Xeon).", "rev-vdW-DF2 relaxation of a slab in our DFT code (108 atoms): 55 s on 16 vCPUs (AMD EPYC).", "rev-vdW-DF2 single point on a slab in our DFT code, with a search for lower electronic states, 3 runs (108 to 146 atoms): 47 to 1,440 s each on 16 vCPUs (AMD EPYC, Intel Xeon).", "r²SCAN+rVV10 single point on a slab in our DFT code, with a search for lower electronic states, 2 runs (108 to 146 atoms): 133 to 1,802 s each on 16 vCPUs (AMD EPYC, Intel Xeon).", "optB88-vdW single point on a slab in our DFT code, with a search for lower electronic states, 2 runs (108 to 146 atoms): 56 to 470 s each on 16 vCPUs (AMD EPYC, Intel Xeon).", "RPBE single point on a slab in our DFT code, with a search for lower electronic states, 2 runs (108 to 146 atoms): 42 to 1,179 s each on 16 vCPUs (AMD EPYC, Intel Xeon).", "searches for saddles and their ends with a learned potential, and not DFT (146 atoms): 10 s on one shared H100.", "rev-vdW-DF2 relaxation of a held top in our DFT code, with the learned potential PET-MAD choosing the steps (146 atoms): 474 s on 16 vCPUs (AMD EPYC).", "rev-vdW-DF2 force constants of an adsorbate by finite differences in our DFT code, 7 runs (146 atoms): 2,352 to 6,945 s each on 16 vCPUs (AMD EPYC, Intel Xeon)."]}